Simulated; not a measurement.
{"material": "amorphous Ta₇₇Ga₁₈Nb₅ oxide", "family": "optical oxide films and glasses", "design": {"base": "Ta", "second": "Nb", "second_percent": 5, "third": "Ga", "third_percent": 18, "fourth": null, "fourth_percent": 0}, "nominal_atomic_percent": {"Ga": 5.42, "Nb": 1.51, "O": 69.88, "Ta": 23.19}, "method": "One cell of this glass, which learned potentials quenched from the melt and DFT then relaxed. One cell's values scatter about the glass's. Springs kept the hot anions from pairing. So fast a quench leaves more disorder than a real glass has, and the composition may really crystallise or unmix. VASP then calculated the cells in r²SCAN+rVV10 at one k-point, without spin. A cell counts as relaxed if no force is over 0.15 eV/Å. A learned potential proposes how the ions follow a strain or a field, and directions in which it slides are pinned. That can leave one cell's modulus a fifth too high. The moduli are Voigt's averages, an upper bound. Neighbours are counted within 1.32 times the cation's usual distance to its three nearest anions, and their means are over the cations. The mean bond length averages each kind of bond's median. The formation energy is from the elements' crystals and molecules, whose runs had their own cutoff and k-meshes, with no correction. The electrons' responses are plain r²SCAN's. The spectrum is of independent electrons on a finer mesh, with the empty bands raised by HSE06's shift. Tauc's line is fitted where α is 30,000 to 200,000 per cm, and no gap is given where it ends well below the cells' lowest transitions. The index is at 633 nm, from ε∞ in a finite field, with that spectrum's dispersion.", "check_against_measurements": {"summary": "Against measurements on dense films and bulk glasses of oxides and oxynitrides, this method's mean error, and its root-mean-square error in a change, were: density 1% low and 5% (45 cases); Young's modulus 18% low and 21% (29 cases); index 1% high and 3% (34 cases); dielectric constant κ 3% low and 37% (76 cases); Tauc gap 13% low and 23% (31 cases, and 1 with no value). Over amorphous materials of all sorts, they were 1% high and 2% for 50 bond lengths, and 1% high and 13% for 53 coordination numbers. No formation energy or thermal conductivity was compared.", "properties": {"density": {"bar": "met", "least_change_taken_as_resolved": "12%"}, "Young's modulus": {"bar": "missed, with an error in a change of 21% (23% among films), against a bar of 11% and 64% for predicting no change", "least_change_taken_as_resolved": "26%"}, "refractive index": {"bar": "missed, with an error in a change of 4.1% among films, against a bar of 3.5% and 19% for predicting no change", "least_change_taken_as_resolved": "7%"}, "dielectric constant κ": {"bar": "missed, with an error in a change of 37% (45% among films), against a bar of 15% and 90% for predicting no change", "least_change_taken_as_resolved": "57%"}, "Tauc gap": {"bar": "missed, with an error in a change of 23%, against a bar of 9% and 39% for predicting no change", "least_change_taken_as_resolved": "26%"}, "mean bond length": {"bar": "missed, with an error in a change of 2.7% among films, against a bar of 2% and 22% for predicting no change", "least_change_taken_as_resolved": "4%"}, "mean coordination number": {"bar": "missed, with an error in a change of 13% (15% among films), against a bar of 10% and 69% for predicting no change", "least_change_taken_as_resolved": "17%"}}}, "atoms_in_the_cell": {"Ga": 5, "Nb": 2, "O": 70, "Ta": 23}, "density_g_per_cm3": 6.885, "youngs_modulus_gpa": 78.847, "mean_coordination": 5.333, "mean_bond_length_angstrom": 1.941, "formation_energy_ev_per_atom": -2.872, "static_dielectric_constant": 15.757, "refractive_index": 2.051, "tauc_gap_ev": 4.733, "bulk_modulus_gpa": 53.769, "shear_modulus_gpa": 31.398, "electronic_dielectric_constant": 4.038, "hse06_gap_between_levels_at_gamma_ev": 4.789, "failures": [], "structure_from_the_learned_potential": {"cubic_cell_side_angstrom": 11.292, "positions_angstrom": {"Ga": [[7.996, 9.333, 7.11], [10.971, 2.205, 7.003], [5.905, 10.781, 2.286], [5.707, 4.029, 0.77], [2.066, 5.331, 9.929]], "Nb": [[4.341, 6.544, 2.592], [7.803, 2.23, 9.111]], "O": [[4.461, 8.758, 8.435], [10.434, 6.627, 5.792], [4.3, 10.525, 3.13], [2.532, 10.292, 7.779], [3.519, 7.872, 1.376], [3.529, 4.742, 9.059], [3.8, 7.958, 4.036], [2.291, 9.501, 10.326], [4.386, 9.913, 5.841], [7.129, 4.005, 2.11], [4.378, 5.71, 5.7], [6.874, 1.108, 2.171], [9.494, 3.101, 1.888], [4.959, 3.558, 7.081], [6.667, 10.431, 7.727], [7.083, 4.347, 10.898], [5.575, 10.858, 0.49], [7.49, 1.842, 7.223], [4.527, 2.698, 0.475], [4.08, 0.994, 7.054], [8.394, 2.08, 4.282], [0.86, 8.224, 7.866], [2.294, 7.13, 10.152], [9.093, 4.694, 4.123], [9.413, 6.264, 8.22], [9.041, 5.99, 1.262], [9.973, 9.045, 2.034], [2.017, 0.0, 4.54], [1.753, 8.4, 5.355], [2.253, 2.653, 2.291], [0.568, 0.521, 9.024], [3.016, 0.71, 0.506], [8.894, 7.467, 3.547], [7.368, 7.667, 6.957], [8.063, 10.232, 5.404], [6.195, 1.816, 9.848], [1.394, 5.448, 5.476], [2.08, 4.403, 0.161], [8.911, 2.514, 10.752], [7.121, 9.577, 2.878], [0.408, 2.152, 11.284], [11.27, 5.947, 3.25], [3.324, 2.316, 4.689], [4.745, 5.505, 1.131], [9.426, 11.172, 3.195], [1.476, 1.881, 6.921], [8.851, 0.578, 9.271], [0.468, 0.846, 2.632], [0.383, 7.346, 0.859], [10.448, 4.017, 6.643], [0.358, 3.081, 4.466], [11.195, 10.663, 11.126], [3.067, 6.858, 7.368], [6.084, 6.203, 3.438], [9.763, 9.117, 7.337], [0.751, 5.112, 8.704], [7.36, 5.141, 5.899], [2.714, 2.13, 9.697], [10.424, 2.608, 8.764], [10.522, 9.284, 4.734], [8.178, 4.082, 8.469], [3.032, 5.653, 3.445], [10.062, 4.786, 10.571], [9.87, 0.974, 6.273], [6.102, 0.902, 5.227], [5.88, 3.461, 4.495], [6.012, 5.915, 8.467], [9.523, 0.609, 0.886], [1.356, 9.653, 1.836], [4.217, 0.034, 9.3]], "Ta": [[8.08, 0.912, 5.714], [2.195, 2.559, 0.359], [11.051, 8.311, 6.254], [10.823, 4.866, 4.907], [1.963, 8.4, 0.522], [7.669, 5.922, 7.518], [8.636, 1.498, 2.433], [8.718, 4.2, 0.512], [2.265, 0.898, 8.323], [10.428, 1.02, 10.296], [2.518, 8.468, 8.654], [4.465, 5.313, 7.618], [4.866, 2.233, 5.706], [10.284, 4.63, 8.71], [10.258, 7.021, 2.158], [4.805, 10.43, 7.66], [4.66, 0.895, 10.925], [7.117, 4.713, 3.964], [2.777, 6.64, 5.305], [3.206, 9.822, 4.438], [10.988, 10.707, 1.695], [8.776, 9.332, 3.724], [1.629, 1.839, 3.837]]}}, "structure_relaxed_by_dft": {"cubic_cell_side_angstrom": 11.194, "positions_angstrom": {"Ga": [[7.964, 9.347, 7.203], [10.805, 2.217, 6.857], [5.792, 10.473, 2.089], [5.69, 3.958, 0.61], [2.107, 5.218, 9.97]], "Nb": [[4.427, 6.405, 2.58], [7.823, 2.157, 8.872]], "O": [[4.424, 8.656, 8.451], [10.361, 6.68, 5.768], [4.239, 10.425, 3.056], [2.516, 10.173, 7.761], [3.497, 7.741, 1.414], [3.747, 4.868, 9.301], [3.842, 7.847, 4.002], [2.329, 9.448, 10.302], [4.412, 9.787, 5.81], [7.107, 3.623, 1.964], [4.531, 5.816, 5.786], [6.507, 1.02, 1.625], [9.494, 3.07, 1.829], [4.826, 3.531, 7.119], [6.573, 10.313, 7.862], [7.104, 4.504, 10.786], [5.468, 10.298, 0.292], [7.463, 1.782, 7.014], [4.459, 2.661, 0.339], [3.958, 0.957, 6.934], [7.992, 2.428, 4.042], [0.847, 8.148, 7.822], [2.162, 7.055, 10.161], [9.135, 4.757, 3.993], [9.437, 6.239, 8.209], [8.999, 5.95, 1.296], [9.772, 9.144, 2.133], [2.012, 11.157, 4.587], [1.781, 8.336, 5.314], [2.176, 2.291, 2.271], [0.521, 0.472, 8.908], [3.143, 0.63, 0.409], [8.788, 7.465, 3.616], [7.459, 7.638, 6.835], [7.865, 10.151, 5.474], [6.258, 1.782, 9.752], [1.469, 5.41, 5.493], [2.01, 4.296, 0.309], [8.807, 2.438, 10.664], [6.928, 9.306, 2.858], [0.439, 1.95, 0.051], [0.102, 6.089, 3.264], [3.192, 2.395, 4.693], [4.676, 5.377, 1.098], [8.598, 0.164, 3.421], [1.386, 1.809, 6.724], [8.796, 0.484, 9.114], [0.136, 0.757, 2.929], [0.28, 7.478, 0.904], [10.378, 4.069, 6.577], [0.35, 3.164, 4.394], [11.05, 10.47, 11.012], [3.038, 6.751, 7.421], [6.211, 5.97, 3.272], [9.748, 9.177, 7.333], [0.924, 4.919, 8.612], [7.392, 5.008, 5.797], [2.47, 2.223, 9.518], [10.262, 2.541, 8.639], [10.378, 9.361, 4.69], [8.179, 4.04, 8.354], [3.184, 5.5, 3.534], [10.154, 4.709, 10.485], [9.75, 1.128, 5.895], [5.98, 0.943, 5.092], [5.671, 3.517, 4.484], [6.124, 5.924, 8.391], [9.367, 0.539, 1.001], [1.416, 9.66, 1.924], [4.178, 0.197, 9.214]], "Ta": [[7.962, 0.965, 5.334], [2.266, 2.443, 0.328], [10.995, 8.365, 6.192], [10.831, 4.925, 4.842], [1.969, 8.354, 0.575], [7.736, 5.89, 7.385], [8.228, 1.665, 2.181], [8.747, 4.191, 0.457], [2.214, 0.914, 8.19], [10.332, 0.934, 10.22], [2.489, 8.353, 8.655], [4.512, 5.314, 7.697], [4.747, 2.271, 5.664], [10.312, 4.592, 8.609], [10.123, 7.061, 2.226], [4.732, 10.332, 7.644], [4.87, 0.764, 10.889], [7.179, 4.465, 3.924], [2.88, 6.582, 5.3], [3.21, 9.708, 4.406], [10.927, 10.607, 1.692], [8.548, 9.321, 3.81], [1.52, 1.755, 3.904]]}}, "run_times": ["melt and quench on the learned potential PET-MAD-S 1.6 (with VASP's single points, to correct its pressure), 6 runs (99 to 100 atoms): 6,770 to 7,978 s each on 4 vCPUs (AMD EPYC).", "r²SCAN+rVV10 relaxation in VASP, 6 runs (99 to 100 atoms): 528 to 2,370 s each on 16 vCPUs (AMD EPYC, Intel Xeon).", "r²SCAN response to a field in VASP, 4 runs (99 to 100 atoms): 1,554 to 4,529 s each on 16 vCPUs (AMD EPYC).", "r²SCAN response to a field in VASP (again, by damped steps, as the Born charges had missed their sum rule) (100 atoms): 4,582 s on 16 vCPUs (AMD EPYC).", "r²SCAN+rVV10 force constants in VASP, 4 runs (99 to 100 atoms): 988 to 1,763 s each on 16 vCPUs (AMD EPYC, Intel Xeon).", "r²SCAN+rVV10 elastic constants in VASP, 6 runs (99 to 100 atoms): 1,269 to 2,173 s each on 16 vCPUs (AMD EPYC).", "HSE06 levels in VASP, 4 runs (99 to 100 atoms): 153 to 599 s each on 16 vCPUs (AMD EPYC, Intel Xeon).", "r²SCAN optical spectrum in VASP, 4 runs (99 to 100 atoms): 547 to 1,072 s each on 16 vCPUs (AMD EPYC, Intel Xeon)."]}